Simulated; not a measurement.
{"formula": "Ta6NbRu5", "space_group": "Immm", "property": "optical response and colour of a metal", "method": {"name": "r²SCAN", "program": "dft", "known_error": "In our tests on 21 metals, its reflectance near 633 nm missed the measured one by 4 percentage points in the median, but by 19 to 28 in copper, TiN and AuAl₂, and in an earlier test by 38 in VN."}, "notes": ["The spectrum is that of independent particles, without local fields or spin–orbit coupling. The free electrons' damping isn't calculated, but taken as 0.1 eV. The transitions between bands are smeared by 0.1 eV, and their lifetimes, which would smooth peaks and dips, are left out.", "A reflectance is a flat surface's at normal incidence, and the colour is that of its mirror reflection in daylight. They and ε are means over polarisations. The film is free-standing and has that mean ε, and the sunlight is AM1.5G. The sphere is far smaller than the wavelength, and a value for a range is a mean over photon energy.", "The lowest plasmon is taken as the first energy at which ε₁ rises through zero with an ε₂ under 2, or under 5 if that zero is sharp. The strongest peak of energy loss can lie far higher. Over 8 eV ε₁ often grazes zero, so the plasmon can be many eV wide, and another zero could have counted. Its energy hasn't been tested against measurement."], "structure": {"cell": {"a": 4.44, "b": 6.455, "c": 13.372}, "sites": [["Ta", "4g", 0, 0.2489, 0], ["Ta", "8l", 0, 0.2521, 0.3338], ["Nb", "2b", 0, 0.5, 0.5], ["Ru", "2c", 0.5, 0.5, 0], ["Ru", "4i", 0, 0, 0.1733], ["Ru", "4j", 0.5, 0, 0.3357]], "relaxed_in": "r²SCAN", "starting_structure": "a calculated one from the Alexandria database"}, "values": {"unscreened_plasma_energy_of_free_electrons_eV": 3.81, "least_unscreened_plasma_energy_over_polarisations_eV": 3.25, "polarisation_of_plasmon_and_onset": "along b", "lowest_plasmon_eV": 16.17, "interband_onset_eV": null, "reflectance_percent": {"450 nm": 58, "550 nm": 56, "633 nm": 57, "650 nm": 57}, "permittivity_at_633_nm": {"ε1": 7.3, "ε2": 30}, "interband_ε2": {"0.5 eV": 86, "0.75 eV": 50, "1 eV": 34, "1.25 eV": 31, "1.5 eV": 33, "2 eV": 30, "3 eV": 25, "5 eV": 15}, "colour_CIELAB": {"L*": 80, "a*": 1, "b*": -2, "C*": 2}, "sunlight_absorbed_by_an_opaque_piece_percent": 40, "daylight_through_a_10_nm_film_percent": 15, "width_of_hyperbolic_range_eV": 0.0, "absorption_of_a_small_sphere_in_water_um2_per_um3": {"400 to 700 nm": 8.5, "700 to 1350 nm": 4.0}, "mean_interband_ε2_from_800_to_2500_nm": 42}, "ground_state": {"method": "r²SCAN", "program": "dft", "energy_above_hull_meV_per_atom": 25, "magnetic_order": "none"}, "notes_on_the_results": {"notes": ["The free electrons' plasma energy is 3.81 eV (3.5 along a, 4.6 along b and 3.2 along c). The plasmon is given for light polarised along b, where the crystal conducts best. That polarisation's ε₁ first rises through zero at 1.12 eV, but with an ε₂ of 30 that is too damped to count as a plasmon. The lowest zero that is sharp, or has little loss, is the plasmon at 16.17 eV.", "For light polarised along b, the ε₂ of the transitions between bands is already over 1 at 0.3 eV, the lowest energy that is looked at, so no onset is given. A clear window, in which it stays under 1 just above the plasmon, is looked for only where the plasmon lies under 5 eV.", "At 633 nm, depending on the polarisation, it reflects 57% along a, 56% along b and 59% along c, a contrast of 3 points.", "The absorption of a small sphere of it in water has no strong, clear peak between 0.5 and 5 eV, but rises to 36 μm² per μm³ by 5 eV. The sphere's plasmon needs ε₁ near −3.5 and a small ε₂.", "From 2.68 eV to 3.26 eV, ε₁ is negative for one polarisation and positive for another, and that is the widest of several such stretches. But to count as hyperbolic it has to be larger in size than ε₂ in both, and no such range is 0.05 eV wide. Within that stretch it comes nearest at 2.92 eV, where ε is −3.0 + 27i along a, 3.0 + 26i along b and 0.16 + 26i along c."]}, "run_times": {"this_property": ["r²SCAN single point with independent-particle optics (12 atoms, 320 k-points, 160-point k-mesh for the optics, 206 bands, k·p interpolation between the k-points): 2.4 min on 4 vCPUs (AMD EPYC)."]}}